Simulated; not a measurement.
{"formula": "Rb3LaCe2S6", "space_group": "C2/m", "property": "band gap", "method": {"name": "HSE06, without phonons or spin–orbit coupling", "program": "dft", "known_error": "We have no test on such magnets, and in our tests on 44 magnetic insulators of 3d metals HSE06 missed the measured gap by 0.7 eV on average."}, "notes": ["The least direct gap is taken within one spin.", "Coordinates of k are in the reciprocal axes of the conventional cell.", "The remaining notes are on the crystal's structure and ground state.", "r²SCAN leaves the 4f electron of trivalent Ce at the Fermi level, which can make an insulator a metal. A partly filled 4f shell has several states in r²SCAN, and a calculation can end in one that is up to 0.1 eV per atom above the lowest.", "r²SCAN+rVV10 can choose the wrong magnetic order, or give one to a crystal that really has none."], "caution": "The crystal's structure or ground state is in some doubt; see the notes after the results.", "values": {"band_gap_eV": 2.99, "gap_type": "indirect, but nearly direct", "valence_top_at": "zone-boundary point k = (0, 0, 0.5)", "conduction_bottom_at": "zone-boundary point k = (0, 1, 0)", "least_direct_gap_eV": 3.01, "least_direct_gap_at": "zone-boundary point k = (0, 1, 0)"}, "structure": {"cell": {"a": 7.379, "b": 12.782, "c": 7.983, "beta": 107.95}, "sites": [["Rb", "2a", 0, 0, 0], ["Rb", "4g", 0, 0.3335, 0], ["La", "2d", 0, 0.5, 0.5], ["Ce", "4h", 0, 0.1666, 0.5], ["S", "4i", 0.2306, 0, 0.6999], ["S", "8j", 0.2347, 0.3319, 0.6998]], "relaxed_in": "r²SCAN+rVV10", "starting_structure": "a calculated one from the Alexandria database"}, "ground_state": {"method": "r²SCAN+rVV10", "program": "dft", "energy_above_hull_meV_per_atom": 0, "band_gap_eV": 0.82, "magnetic_order": "ferromagnetic", "kind_of_order_is_decided_in_this_method": false}, "notes_on_the_results": {"notes": ["Both edges belong to the majority spin.", "The remaining notes are on the crystal's structure and ground state.", "The magnetic order is undecided, since the lowest states are too close to rank with confidence.", "The gap depends on the order: in r²SCAN+rVV10 and on the same k-points, another state, with opposed spins and no net moment, has a gap that is 0.09 eV wider."]}, "run_times": {"this_property": ["HSE06 single point with band energies (12 atoms, 3×3×3 k-mesh, bands at 5 k-points, spin-polarised): 2.5 min on 16 vCPUs (AMD EPYC)."]}}